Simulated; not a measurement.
{"formula": "YbCl2", "space_group": "Pbca", "property": "refractive index and optical absorption", "method": {"name": "r²SCAN by independent particles, moved to HSE06's gap, without excitons, local fields, phonons or spin–orbit coupling", "program": "dft", "known_error": "We have no test on compounds of ytterbium, and in our tests on 54 other crystals with direct gaps over 1.2 eV, it missed the refractive index measured below the gap by 3% on average."}, "notes": ["The onsets share the error of HSE06's gap. In our tests on two compounds of divalent ytterbium, HSE06's gap without spin–orbit coupling was 0.3 and 0.85 eV narrower than the measured one.", "HSE06 puts ytterbium's filled 4f levels too high, so a gap that starts from them is too narrow, and far too narrow with the coupling.", "The remaining notes are on the crystal's structure and ground state.", "r²SCAN binds trivalent Yb too weakly, by about 0.6 eV for each Yb atom beyond its usual error, and divalent YbCl₂ by 0.4, in our tests against measurement.", "r²SCAN puts ytterbium's filled 4f states too high, so the real gap may be much wider than r²SCAN's.", "With spin–orbit coupling a gap in r²SCAN is usually too narrow, so it needn't be nearer the real one than the gap without."], "caution": "Some of these results are doubtful; see the notes after them.", "structure": {"cell": {"a": 6.647, "b": 13.002, "c": 6.896}, "sites": [["Yb", "8c", 0.23, 0.1115, 0.0465], ["Cl", "8c", 0.0028, 0.0303, 0.7357], ["Cl", "8c", 0.1479, 0.706, 0.3858]], "relaxed_in": "r²SCAN", "starting_structure": "a calculated one from the Materials Project"}, "values": {"refractive_index_at_long_wavelengths": 1.84, "electronic_permittivity": 3.37, "refractive_index_at_589_nm": 1.88, "refractive_index_at_589_nm_by_polarisation": {"along a": 1.88, "along b": 1.88, "along c": 1.89}, "birefringence_at_long_wavelengths": 0.008, "birefringence_at_589_nm": 0.009, "abbe_number": 23, "onset_of_direct_absorption_at_1_per_μm_eV": 3.84, "onset_above_band_gap_eV": 0.3, "onset_of_direct_absorption_at_10_per_μm_eV": 3.93, "direct_absorption_at_589_nm_per_μm": 0, "efficiency_of_an_ideal_solar_cell_0.5_μm_thick_by_direct_absorption_percent": 0.3}, "ground_state": {"method": "r²SCAN", "program": "dft", "energy_above_hull_meV_per_atom": 0, "magnetic_order": "none"}, "notes_on_the_results": {"notes": ["The shift to HSE06's gap, of 2.19 eV, is probably set by d or f levels. It would then be false for the other transitions, and this spectrum far from the real one.", "Every transition is moved up by 2.19 eV, which makes the least direct gap 3.54 eV, as in HSE06. That is also its band gap, to within 0.02 eV.", "The transition across r²SCAN's least direct gap, at Γ, is weak: its Kane energy 2|p|²/m is 0.05 eV, as a mean over polarisations (0.03 along a, 0.04 along b and 0.06 along c). That is summed over the 56 transitions within about 0.03 eV of the lowest. No transition at that point up to 3.0 eV higher has a mean Kane energy of 1 eV.", "The polarisations' onsets lie close together: their spread, from where one reaches 1 per μm to where all do, is 0.02 eV.", "Up to 11 eV, the mean ε₂, smoothed by 0.1 eV, has peaks of 2.2 at 4.2 eV and 0.94 at 5.9 eV.", "The shift exceeds the gap that it corrects, so the strength of the absorption near the edge is uncertain. r²SCAN misplaces the f levels of Yb, so the transitions from or to them are unreliable.", "Spin–orbit coupling, which is left out, narrows the least direct gap by 0.62 eV, and may move the onsets by as much. A solar cell's efficiency could be far from this one.", "The remaining notes are on the crystal's structure and ground state.", "The ground state's band edges weren't searched for again with spin–orbit coupling, so its gap with that may be too wide."]}, "run_times": {"this_property": ["HSE06 single point with band energies (24 atoms, 24 k-points, bands at 6 k-points): 5.1 min on 32 vCPUs (AMD EPYC).", "r²SCAN single point with independent-particle optics (24 atoms, 36 k-points, 18-point k-mesh for the optics, 301 bands, k·p interpolation between the k-points): 3.1 min on 4 vCPUs (AMD EPYC).", "r²SCAN single point with independent-particle optics (24 atoms, 36 k-points, 1 k-point for the optics, 76 empty bands): 65 s on 4 vCPUs (AMD EPYC).", "Together these used 3.0 vCPU-hours."]}}